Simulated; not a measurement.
{"formula": "TlAg2GaSe4", "space_group": "I-4", "property": "effective masses", "method": {"name": "r²SCAN+rVV10 without spin–orbit coupling or phonons, as the bare bands' conductivity masses, averaged over each edge's carriers at 300 K", "program": "The DFT code and BoltzTraP2 26.3.1", "known_error": "Our tests don't cover masses that fail their checks, or that are from a gap under 0.1 eV."}, "notes": ["Carrier masses, by BoltzTraP2 on the DFT code's bands in r²SCAN+rVV10 without spin–orbit coupling, whose gap is 0.10 eV. They are averaged over the carriers in all of a band edge's valleys at 300 K, with one relaxation time. The figures in these notes are only a guide, and aren't given as values.", "The remaining notes are on the crystal's structure and ground state.", "The ground state's two gaps alone don't show whether spin–orbit coupling has inverted the bands.", "r²SCAN+rVV10 puts Cu's and Ag's filled d levels too high, so such a compound's gap is typically 0.6 to 1.1 eV too narrow, and can close."], "caution": "Some of these results are doubtful; see the notes after them.", "values": {"electron_mass_mₑ": null, "hole_mass_mₑ": null}, "structure": {"cell": {"a": 6.055, "c": 11.589}, "sites": [["Tl", "2a", 0, 0, 0], ["Ag", "2b", 0, 0, 0.5], ["Ag", "2c", 0, 0.5, 0.25], ["Ga", "2d", 0, 0.5, 0.75], ["Se", "8g", 0.2299, 0.2615, 0.634]], "relaxed_in": "r²SCAN+rVV10", "starting_structure": "a calculated one, made by putting other elements into a structure from the Materials Project or the Crystallography Open Database and relaxing it with the learned potential PET-OMat"}, "ground_state": {"method": "r²SCAN+rVV10", "program": "dft", "energy_above_hull_meV_per_atom": 27, "magnetic_order": "none"}, "notes_on_the_results": {"notes": ["Electrons, whose edge lies at Γ: 0.045 mₑ in the ab plane and 0.035 along c, with a harmonic mean of 0.041. Their density-of-states mass, with all bands and valleys, is 0.032 mₑ. At the edge's own wavevector, the next band lies 2.66 eV higher. Among the states within 0.1 eV of the edge, that vertical distance falls to about 2.57 eV.", "Holes, whose edge lies at Γ: 0.80 mₑ in the ab plane and 0.57 along c, with a harmonic mean of 0.71. Their density-of-states mass, with all bands and valleys, is 1.20 mₑ. At the edge's own wavevector, the next band lies 0.11 eV lower. Among the states within 0.1 eV of the edge, that vertical distance falls to about 0.02 eV.", "With a gap under 0.1 eV the masses are unsure, since a slight error in the levels could close it, or change a light mass greatly."]}, "run_times": {"this_property": ["r²SCAN+rVV10 single point with band energies (8 atoms, 200 k-points, bands at 39 k-points): 11 s on 4 vCPUs (AMD EPYC).", "r²SCAN+rVV10 single point with band energies, 5 runs (8 atoms, 200 k-points): from 15 s (bands at 260 k-points) to 39 s (bands at 320 k-points) on 16 vCPUs (Intel Xeon), summing to 2.0 min.", "BoltzTraP2, band interpolation and Boltzmann transport (8 atoms, 4 bands, 760 irreducible k-points): 21 s on 4 vCPUs (Intel Xeon).", "Together these used 34 vCPU-minutes."]}}